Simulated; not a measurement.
{"formula": "InCrO4F", "space_group": "C2/m", "property": "large polarons", "method": {"name": "r²SCAN, by Fröhlich's model and Feynman's solution of it, from the band masses, the Born charges and the vibrations at Γ", "program": "dft", "known_error": "In our tests on six simple semiconductors and halides, the electrons' coupling lay within 20% of the value that follows from measurements in five (listed by Devreese, arXiv:cond-mat/0004497) and was half of it in CuCl (whose measured phonon we took from memory), and holes, edges of d or f bands and compounds of Pb, Bi or Po weren't tested."}, "notes": ["Spin–orbit coupling is left out. Where an edge is made of the levels of In, other than s levels, it can change that carrier's mass severalfold, and the other values change with the mass.", "Masses are in electron masses, at the polar phonons' energy from each band edge, and α is the Fröhlich coupling. The model leaves out short-range forces, which can trap a carrier whatever its α.", "Here k is in the reciprocal vectors of the cell that is given.", "The remaining notes are on the crystal's structure and ground state.", "In a chromate or an alkali metal's vanadate, the gap in r²SCAN can be too wide, as four were by 15 to 23% in our tests."], "caution": "Some of these results are doubtful; see the notes after them.", "values": {"electron_frohlich_coupling": null, "electron_polaron_binding_meV": null, "electron_polaron_mass_m_e": null, "hole_frohlich_coupling": null, "hole_polaron_binding_meV": null, "hole_polaron_mass_m_e": null, "mean_longitudinal_polar_phonon_meV": null}, "structure": {"cell": {"a": 8.607, "b": 6.9, "c": 8.431, "beta": 119.31}, "sites": [["In", "4i", 0.1744, 0, 0.2082], ["Cr", "4i", 0.3528, 0, 0.6885], ["O", "4i", 0.1998, 0, 0.4724], ["O", "4i", 0.4515, 0, 0.2982], ["O", "8j", 0.1703, 0.3081, 0.2114], ["F", "4i", 0.1065, 0, 0.9325]], "relaxed_in": "r²SCAN", "starting_structure": "a calculated one from the Alexandria database"}, "ground_state": {"method": "r²SCAN", "program": "dft", "energy_above_hull_meV_per_atom": 0, "magnetic_order": "none"}, "notes_on_the_results": {"notes": ["A vibration at Γ is imaginary, at 39i cm⁻¹, so the crystal would distort. That vibration's kinetic energy is 75% O and 13% In.", "ε∞ is 3.18. What follows is for the undistorted crystal, and leaves out any vibration that stays imaginary with the long wave's own field. By the others, 1/ε∞ − 1/ε₀, as a mean over directions, is 0.169. The longitudinal polar modes that screen most lie between 22 and 129 meV. One mean stands for them only roughly. Of all this, only ε∞ counts as a value.", "Electrons, at a point near k = (0.75, 0, −0.13): the conductivity mass is 3.0, and α uses ⟨√m⟩² = 3.3. Summed over the polar modes, α is 5.46, and with a mean phonon of 50 meV the length √(ħ/2mω) is 4.8 Å. The polaron is bound by 295 meV, and its mass is 24. With the band's anisotropy, the coupling is taken to add to the polaron's mass as α = 6.21 would in a round band. By direction and band, the masses run from about 1.7 to 7.3 or more, so one mass stands for them only roughly. The polaron's mass is unsure, since at so strong a coupling it rises steeply with any error in α, and the carrier may trap itself. None of these numbers for the electrons counts as a value, since the crystal would distort.", "Holes, at Γ: the conductivity mass is 3.4, and α uses ⟨√m⟩² = 3.7. Summed over the polar modes, α is 5.76, and with a mean phonon of 50 meV the length √(ħ/2mω) is 4.6 Å. The polaron is bound by 318 meV, and its mass is 30. With the band's anisotropy, the coupling is taken to add to the polaron's mass as α = 6.38 would in a round band. By direction and band, the masses run from about 2.4 to 8.3 or more, so one mass stands for them only roughly. The polaron's binding and mass are unsure, since so strongly coupled a carrier may well trap itself and hop, which a large polaron's model doesn't describe. None of these numbers for the holes counts as a value, since the crystal would distort."]}, "run_times": {"this_property": ["r²SCAN DFPT Γ-point phonons, permittivity and Born charges with their ground state (14 atoms, 80 k-points, further k-points of its own for the field's response): 42 s on 16 vCPUs (AMD EPYC).", "r²SCAN single point with band energies, 2 runs (14 atoms, 48 k-points): 10 s (bands at 105 k-points) and 11 s (bands at 197 k-points) on 16 vCPUs (AMD EPYC).", "r²SCAN single point with band energies (14 atoms, 48 k-points, bands at 1 k-point): 9 s on 4 vCPUs (AMD EPYC).", "Together these used 17 vCPU-minutes."]}}